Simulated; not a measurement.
{"material": "amorphous Nb₀.₆Ta₀.₄O₁.₈₂N₀.₄₅ on InAs", "family": "amorphous insulators on silicon, germanium and other cubic channels", "design": {"channel": "InAs", "host": "Nb", "guest": "Ta", "share": 0.4, "nitrogen": 0.2}, "what": "one periodic stack of amorphous Nb₀.₆Ta₀.₄O₁.₈₂N₀.₄₅ and InAs(001), with two interfaces", "formula": "In48Nb27Ta18As40N23O90", "method": "A stack is periodic, with two abrupt interfaces on InAs(001), and has no native oxide, interlayer, hydrogen or fixed charge. Both of the channel's faces end in In. The insulator has just enough extra anions to take the electrons of the faces' cut bonds. The insulator was melted and quenched between the faces by the learned potential PET-MAD, with every mass set to 25 u, under restraints that keep the channel whole, its back bonds free of anions, the anions apart and the film unpolarised. Then r²SCAN relaxed it for up to about eight steps at one k-point, with the channel's inner planes held, and lined up the two sides by the potentials at their atoms. The insulator's edges are medians over 6 cells of the glass alone, which PET-MAD quenched and r²SCAN relaxed. They are from PBE0 with 1/ε∞ of exact exchange, in one snapshot of PET-MAD's zero-point and 300 K vibrations. The channel's edges are HSE06's at r²SCAN's lattice, with the valence edge raised as spin–orbit coupling raises r²SCAN's. The code is our DFT code, but for the channel's lattice and spin–orbit shift and the glass's ε∞, which are VASP's.", "check_against_measurements": {"summary": "This method failed its check, against internal photoemission from one group on 12 channels and photoemission from seven groups on silicon. Between channels, a change in the insulator's conduction edge over the channel's valence edge was 0.68 eV off (root mean square), where 0.5 was allowed and predicting no change gives 0.70. A change of insulator was 0.69 eV off for electrons, against 0.64, and 0.87 for holes, against 0.92. Without silica, both were about twice as far off as predicting no change. Against internal photoemission, the conduction edges of insulators other than silica lay 0.5 eV too low on silicon, on average, and 0.5 eV too high on germanium. Barriers for holes were 0.7 eV too high on average, and Al₂O₃'s and HfO₂'s on silicon 0.9 to 2.3 eV too high. Nine of the alloy channels weren't compared, SiGe among them. The channel's gap, which the barrier for electrons subtracts, is unchecked, as are the density, the permittivity and the bonds.", "properties": {}}, "caveats": ["The potential feels no long-range field, and it sets where the ions near the interface end up, and so the interface's dipole. Melting eight pairs again in r²SCAN moved their mean barriers by up to 0.7 eV, and the standard errors leave that out.", "A stack has a gap if r²SCAN gives it over 0.3 eV at its one k-point. The others are averaged in, and the mean is unsound if they are the majority.", "By our own rule, a cell is partly crystallised if its cations' strongest Bragg peak is over half a perfect crystal's. Glassy ones have 0.15 to 0.4 of it, and some lie between.", "The hybrid's gaps of these glasses can miss those of real films by about 2 eV either way. Silica's is 9.9 eV against a measured 8.9 (Afanas'ev and Stesmans, 2000)."], "this_stack": {"electron_barrier_ev": 1.758, "hole_barrier_ev": 2.076, "r2scan_gap_at_one_k_point_ev": 1.203}, "mean_of_all_stacks": {"electron_barrier_ev": 1.779, "hole_barrier_ev": 2.054, "percent_with_a_gap": 90.0}, "partly_crystallised": false, "strongest_bragg_peak_of_the_cations": 0.269, "mean_atom_of_the_channel_faces": {"bonds_to_insulator_anions": 2.438, "bonds_to_insulator_cations": 0.0, "bonds_along_the_face": 0.0, "share_with_under_four_bonds": 0.0}, "largest_force_left_ev_angstrom": 0.111, "quench_ps": 14.1, "structure_from_learned_potential": {"lattice_angstrom": [[12.219, 0.0, 0.0], [0.0, 12.219, 0.0], [0.0, 0.0, 35.819]], "sites_fractional": [["In", 0.0039, 0.9918, 0.4203], ["In", 0.2413, 0.2715, 0.4264], ["In", 0.9936, 0.5495, 0.4242], ["In", 0.2331, 0.7221, 0.4224], ["In", 0.5293, 0.0208, 0.4295], ["In", 0.7301, 0.2499, 0.4289], ["In", 0.4707, 0.4821, 0.4265], ["In", 0.7584, 0.847, 0.4558], ["As", 0.1098, 0.3937, 0.3856], ["As", 0.3756, 0.1361, 0.3867], ["As", 0.1359, 0.8759, 0.3789], ["As", 0.3781, 0.6232, 0.381], ["As", 0.6207, 0.3813, 0.3851], ["As", 0.8724, 0.1339, 0.3866], ["As", 0.6403, 0.8824, 0.389], ["As", 0.8501, 0.6554, 0.3859], ["In", 0.0, 0.2553, 0.342], ["In", 0.2589, 0.0102, 0.3407], ["In", 0.9955, 0.7478, 0.3415], ["In", 0.2471, 0.4975, 0.3401], ["In", 0.4993, 0.2524, 0.3413], ["In", 0.7542, 0.0041, 0.3415], ["In", 0.5084, 0.7561, 0.3424], ["In", 0.7568, 0.5086, 0.3427], ["As", 0.125, 0.125, 0.2985], ["As", 0.375, 0.375, 0.2985], ["As", 0.125, 0.625, 0.2985], ["As", 0.375, 0.875, 0.2985], ["As", 0.625, 0.125, 0.2985], ["As", 0.875, 0.375, 0.2985], ["As", 0.625, 0.625, 0.2985], ["As", 0.875, 0.875, 0.2985], ["In", 0.0, 0.0, 0.2558], ["In", 0.25, 0.25, 0.2558], ["In", 0.0, 0.5, 0.2558], ["In", 0.25, 0.75, 0.2558], ["In", 0.5, 0.0, 0.2558], ["In", 0.75, 0.25, 0.2558], ["In", 0.5, 0.5, 0.2558], ["In", 0.75, 0.75, 0.2558], ["As", 0.125, 0.375, 0.2132], ["As", 0.375, 0.125, 0.2132], ["As", 0.125, 0.875, 0.2132], ["As", 0.375, 0.625, 0.2132], ["As", 0.625, 0.375, 0.2132], ["As", 0.875, 0.125, 0.2132], ["As", 0.625, 0.875, 0.2132], ["As", 0.875, 0.625, 0.2132], ["In", 0.0, 0.25, 0.1706], ["In", 0.25, 0.0, 0.1706], ["In", 0.0, 0.75, 0.1706], ["In", 0.25, 0.5, 0.1706], ["In", 0.5, 0.25, 0.1706], ["In", 0.75, 0.0, 0.1706], ["In", 0.5, 0.75, 0.1706], ["In", 0.75, 0.5, 0.1706], ["As", 0.125, 0.125, 0.1279], ["As", 0.375, 0.375, 0.1279], ["As", 0.125, 0.625, 0.1279], ["As", 0.375, 0.875, 0.1279], ["As", 0.625, 0.125, 0.1279], ["As", 0.875, 0.375, 0.1279], ["As", 0.625, 0.625, 0.1279], ["As", 0.875, 0.875, 0.1279], ["In", 0.9981, 0.0037, 0.0859], ["In", 0.2501, 0.25, 0.0863], ["In", 0.0023, 0.498, 0.0842], ["In", 0.2455, 0.7502, 0.0859], ["In", 0.5014, 0.0027, 0.0868], ["In", 0.7503, 0.254, 0.0831], ["In", 0.4974, 0.499, 0.086], ["In", 0.7584, 0.742, 0.0864], ["As", 0.1286, 0.3696, 0.0414], ["As", 0.3815, 0.1342, 0.0448], ["As", 0.1151, 0.872, 0.0441], ["As", 0.3721, 0.6257, 0.0424], ["As", 0.6051, 0.3666, 0.0404], ["As", 0.8917, 0.1366, 0.0404], ["As", 0.6343, 0.8766, 0.0506], ["As", 0.8778, 0.6182, 0.0384], ["In", 0.0351, 0.2391, 0.9905], ["In", 0.2795, 0.9748, 0.0122], ["In", 0.9726, 0.7733, 0.9948], ["In", 0.2712, 0.4767, 0.0011], ["In", 0.4797, 0.241, 0.9872], ["In", 0.7544, 0.0071, 0.0069], ["In", 0.5002, 0.7631, 0.0081], ["In", 0.689, 0.5376, 0.0085], ["O", 0.8721, 0.395, 0.5491], ["O", 0.6138, 0.6837, 0.8387], ["O", 0.7595, 0.0837, 0.9525], ["Ta", 0.1508, 0.6506, 0.9282], ["O", 0.6631, 0.8615, 0.7634], ["O", 0.1887, 0.2218, 0.9618], ["O", 0.8007, 0.4346, 0.6209], ["O", 0.7106, 0.4687, 0.707], ["Nb", 0.8059, 0.4331, 0.5032], ["O", 0.1473, 0.3712, 0.6273], ["O", 0.2137, 0.1732, 0.6503], ["O", 0.2941, 0.9982, 0.8957], ["N", 0.2627, 0.0219, 0.72], ["O", 0.9346, 0.3733, 0.9745], ["Ta", 0.2426, 0.4999, 0.6346], ["O", 0.3282, 0.3527, 0.5313], ["Nb", 0.609, 0.9592, 0.7918], ["Ta", 0.496, 0.5145, 0.6184], ["O", 0.6061, 0.0648, 0.6242], ["Nb", 0.5034, 0.9837, 0.9556], ["N", 0.4149, 0.1146, 0.9477], ["O", 0.1801, 0.1553, 0.8778], ["Ta", 0.5541, 0.1725, 0.7421], ["Ta", 0.0494, 0.7919, 0.4852], ["Ta", 0.1137, 0.2264, 0.6118], ["O", 0.902, 0.479, 0.468], ["O", 0.7796, 0.2823, 0.9043], ["O", 0.0162, 0.8398, 0.6577], ["Ta", 0.6592, 0.1704, 0.5124], ["O", 0.9723, 0.6905, 0.522], ["N", 0.741, 0.3033, 0.486], ["O", 0.7864, 0.0578, 0.5045], ["N", 0.6131, 0.8759, 0.9276], ["O", 0.3856, 0.3833, 0.9718], ["Ta", 0.8813, 0.6579, 0.8831], ["Ta", 0.8437, 0.148, 0.9182], ["O", 0.8722, 0.6757, 0.9469], ["Nb", 0.1951, 0.887, 0.9263], ["O", 0.6387, 0.3024, 0.7568], ["O", 0.5801, 0.0376, 0.5305], ["Nb", 0.1945, 0.027, 0.8506], ["O", 0.4603, 0.8033, 0.8696], ["Nb", 0.3255, 0.3751, 0.7305], ["O", 0.9071, 0.5018, 0.9042], ["O", 0.489, 0.0255, 0.7483], ["O", 0.0356, 0.0943, 0.4721], ["N", 0.735, 0.7204, 0.8972], ["N", 0.3886, 0.8751, 0.5284], ["N", 0.6362, 0.6815, 0.9809], ["O", 0.5193, 0.4649, 0.9165], ["O", 0.2939, 0.6008, 0.4686], ["Nb", 0.5498, 0.5581, 0.5277], ["O", 0.7404, 0.2157, 0.5575], ["O", 0.3377, 0.2846, 0.9063], ["N", 0.5415, 0.4374, 0.5666], ["O", 0.615, 0.858, 0.5733], ["O", 0.5844, 0.0457, 0.9928], ["N", 0.1904, 0.7371, 0.5239], ["O", 0.3588, 0.4156, 0.6062], ["O", 0.3773, 0.5808, 0.6446], ["O", 0.6548, 0.1042, 0.7782], ["O", 0.7318, 0.2414, 0.6299], ["O", 0.8266, 0.8645, 0.979], ["O", 0.7247, 0.5286, 0.7785], ["O", 0.0508, 0.649, 0.89], ["Nb", 0.1777, 0.1336, 0.7], ["O", 0.5994, 0.287, 0.9471], ["N", 0.9254, 0.8952, 0.463], ["N", 0.0828, 0.9404, 0.893], ["Nb", 0.1116, 0.6249, 0.5489], ["Nb", 0.3376, 0.99, 0.7634], ["N", 0.8753, 0.6281, 0.6644], ["O", 0.197, 0.5795, 0.5913], ["O", 0.9945, 0.6946, 0.5919], ["Nb", 0.1266, 0.1839, 0.5114], ["O", 0.1665, 0.2286, 0.5643], ["Ta", 0.7586, 0.5267, 0.6608], ["Ta", 0.2667, 0.4548, 0.4964], ["O", 0.2627, 0.7499, 0.9109], ["O", 0.9588, 0.2611, 0.6091], ["O", 0.7043, 0.5451, 0.5186], ["Ta", 0.3648, 0.807, 0.8258], ["Nb", 0.4436, 0.3206, 0.5636], ["Nb", 0.3728, 0.4284, 0.9169], ["N", 0.0765, 0.6884, 0.4478], ["O", 0.3483, 0.475, 0.8652], ["O", 0.4735, 0.446, 0.7268], ["N", 0.6574, 0.834, 0.644], ["O", 0.6673, 0.9204, 0.8423], ["O", 0.4215, 0.2424, 0.7486], ["Nb", 0.9796, 0.9952, 0.654], ["O", 0.8277, 0.0107, 0.6507], ["Nb", 0.9657, 0.9409, 0.8611], ["Ta", 0.9324, 0.0245, 0.5075], ["O", 0.233, 0.0756, 0.5149], ["Nb", 0.9175, 0.5087, 0.9548], ["N", 0.6272, 0.5936, 0.6444], ["O", 0.3332, 0.8022, 0.4628], ["Nb", 0.383, 0.511, 0.8145], ["O", 0.2908, 0.4457, 0.7751], ["Ta", 0.3451, 0.7061, 0.5069], ["Ta", 0.2701, 0.1483, 0.9265], ["Nb", 0.614, 0.4481, 0.7501], ["O", 0.9792, 0.8982, 0.5344], ["Nb", 0.5846, 0.2209, 0.6388], ["N", 0.1046, 0.784, 0.9552], ["O", 0.2729, 0.4415, 0.6886], ["O", 0.831, 0.8994, 0.5857], ["N", 0.0349, 0.0711, 0.6952], ["O", 0.7721, 0.6816, 0.582], ["Ta", 0.0037, 0.6884, 0.6445], ["O", 0.2361, 0.8647, 0.8434], ["Nb", 0.7075, 0.9502, 0.6186], ["O", 0.0619, 0.5617, 0.9643], ["Ta", 0.8652, 0.7798, 0.5541], ["O", 0.8604, 0.0424, 0.879], ["Ta", 0.7249, 0.7711, 0.9501], ["O", 0.771, 0.7985, 0.5149], ["O", 0.3365, 0.3988, 0.4489], ["O", 0.919, 0.7966, 0.8578], ["O", 0.53, 0.2451, 0.5262], ["O", 0.3103, 0.8459, 0.7721], ["Nb", 0.5495, 0.8888, 0.5257], ["N", 0.4038, 0.8869, 0.98], ["O", 0.2722, 0.0638, 0.806], ["N", 0.5235, 0.6389, 0.5827], ["O", 0.5207, 0.4982, 0.4817], ["O", 0.0511, 0.0073, 0.8241], ["N", 0.1327, 0.5059, 0.518], ["O", 0.5565, 0.3762, 0.6431], ["O", 0.4683, 0.2162, 0.6026], ["O", 0.462, 0.9266, 0.8098], ["O", 0.7429, 0.4768, 0.9539], ["O", 0.264, 0.5325, 0.9393], ["N", 0.1704, 0.3014, 0.4822], ["Nb", 0.64, 0.7149, 0.607], ["O", 0.2043, 0.0092, 0.9596], ["O", 0.6725, 0.4443, 0.8668], ["O", 0.3653, 0.5617, 0.5298], ["Nb", 0.3003, 0.9479, 0.492], ["O", 0.5747, 0.1783, 0.6911], ["O", 0.1518, 0.9054, 0.4742], ["Nb", 0.6148, 0.8135, 0.8752], ["O", 0.8275, 0.5921, 0.8418], ["O", 0.2121, 0.2619, 0.7285], ["Nb", 0.6674, 0.3895, 0.9189], ["O", 0.6004, 0.892, 0.4754], ["O", 0.0519, 0.0711, 0.6165], ["O", 0.9739, 0.1655, 0.9414], ["O", 0.1223, 0.6, 0.6576], ["Nb", 0.6685, 0.5476, 0.8275], ["O", 0.9834, 0.1449, 0.5362], ["N", 0.3605, 0.6566, 0.8127], ["O", 0.6236, 0.1383, 0.4584], ["N", 0.5338, 0.4841, 0.8018], ["O", 0.3938, 0.0264, 0.4643], ["Nb", 0.8253, 0.3056, 0.5911], ["O", 0.5119, 0.7111, 0.5123]]}, "structure_after_r2scan": {"lattice_angstrom": [[12.219, 0.0, 0.0], [0.0, 12.219, 0.0], [0.0, 0.0, 35.819]], "sites_fractional": [["In", 0.0109, 0.9791, 0.4191], ["In", 0.2473, 0.2519, 0.4247], ["In", 0.0015, 0.5303, 0.424], ["In", 0.2402, 0.7048, 0.4214], ["In", 0.5415, 0.9986, 0.4278], ["In", 0.734, 0.235, 0.4275], ["In", 0.4726, 0.472, 0.4248], ["In", 0.7721, 0.8139, 0.4522], ["As", 0.1164, 0.3809, 0.385], ["As", 0.3822, 0.1232, 0.3862], ["As", 0.1436, 0.8655, 0.3789], ["As", 0.3845, 0.6143, 0.3789], ["As", 0.6249, 0.3714, 0.3846], ["As", 0.8786, 0.1239, 0.3864], ["As", 0.6501, 0.8671, 0.3859], ["As", 0.854, 0.6456, 0.3893], ["In", 0.9988, 0.2517, 0.3415], ["In", 0.2574, 0.007, 0.3406], ["In", 0.9935, 0.7462, 0.3429], ["In", 0.2458, 0.4944, 0.3398], ["In", 0.4975, 0.2491, 0.3412], ["In", 0.754, 0.0028, 0.3409], ["In", 0.5081, 0.7557, 0.3416], ["In", 0.7547, 0.5064, 0.3436], ["As", 0.125, 0.125, 0.2985], ["As", 0.375, 0.375, 0.2985], ["As", 0.125, 0.625, 0.2985], ["As", 0.375, 0.875, 0.2985], ["As", 0.625, 0.125, 0.2985], ["As", 0.875, 0.375, 0.2985], ["As", 0.625, 0.625, 0.2985], ["As", 0.875, 0.875, 0.2985], ["In", 0.0, 0.0, 0.2558], ["In", 0.25, 0.25, 0.2558], ["In", 0.0, 0.5, 0.2558], ["In", 0.25, 0.75, 0.2558], ["In", 0.5, 0.0, 0.2558], ["In", 0.75, 0.25, 0.2558], ["In", 0.5, 0.5, 0.2558], ["In", 0.75, 0.75, 0.2558], ["As", 0.125, 0.375, 0.2132], ["As", 0.375, 0.125, 0.2132], ["As", 0.125, 0.875, 0.2132], ["As", 0.375, 0.625, 0.2132], ["As", 0.625, 0.375, 0.2132], ["As", 0.875, 0.125, 0.2132], ["As", 0.625, 0.875, 0.2132], ["As", 0.875, 0.625, 0.2132], ["In", 0.0, 0.25, 0.1706], ["In", 0.25, 0.0, 0.1706], ["In", 0.0, 0.75, 0.1706], ["In", 0.25, 0.5, 0.1706], ["In", 0.5, 0.25, 0.1706], ["In", 0.75, 0.0, 0.1706], ["In", 0.5, 0.75, 0.1706], ["In", 0.75, 0.5, 0.1706], ["As", 0.125, 0.125, 0.1279], ["As", 0.375, 0.375, 0.1279], ["As", 0.125, 0.625, 0.1279], ["As", 0.375, 0.875, 0.1279], ["As", 0.625, 0.125, 0.1279], ["As", 0.875, 0.375, 0.1279], ["As", 0.625, 0.625, 0.1279], ["As", 0.875, 0.875, 0.1279], ["In", 0.9993, 0.0021, 0.0849], ["In", 0.2502, 0.2498, 0.0854], ["In", 0.0026, 0.4966, 0.0834], ["In", 0.2453, 0.7491, 0.0853], ["In", 0.5019, 0.0017, 0.0864], ["In", 0.7502, 0.2537, 0.0822], ["In", 0.4993, 0.4962, 0.0855], ["In", 0.7578, 0.742, 0.0861], ["As", 0.1245, 0.3642, 0.0398], ["As", 0.3776, 0.1274, 0.0435], ["As", 0.1116, 0.8655, 0.0426], ["As", 0.3693, 0.62, 0.0419], ["As", 0.6019, 0.3607, 0.0394], ["As", 0.8889, 0.132, 0.0388], ["As", 0.6326, 0.874, 0.0495], ["As", 0.8741, 0.6156, 0.038], ["In", 0.0307, 0.2306, 0.9884], ["In", 0.2762, 0.9662, 0.01], ["In", 0.9677, 0.7658, 0.9928], ["In", 0.2675, 0.4712, 1.0], ["In", 0.4732, 0.228, 0.9855], ["In", 0.7514, 0.0013, 0.0043], ["In", 0.4989, 0.7569, 0.0077], ["In", 0.6863, 0.5322, 0.0077], ["O", 0.882, 0.3674, 0.5484], ["O", 0.6077, 0.6716, 0.8363], ["O", 0.7568, 0.0701, 0.9491], ["Ta", 0.1447, 0.6412, 0.9268], ["O", 0.6709, 0.837, 0.7614], ["O", 0.1831, 0.2103, 0.9594], ["O", 0.8072, 0.4015, 0.6204], ["O", 0.7095, 0.445, 0.707], ["Nb", 0.817, 0.408, 0.5023], ["O", 0.1553, 0.3371, 0.6255], ["O", 0.2203, 0.1396, 0.6485], ["O", 0.2876, 0.9868, 0.8936], ["N", 0.2685, 0.9977, 0.7178], ["O", 0.9297, 0.3654, 0.973], ["Ta", 0.2477, 0.4676, 0.6324], ["O", 0.3356, 0.3273, 0.5294], ["Nb", 0.6094, 0.9347, 0.788], ["Ta", 0.5023, 0.4854, 0.6157], ["O", 0.6109, 0.0319, 0.6227], ["Nb", 0.5015, 0.976, 0.954], ["N", 0.4088, 0.1019, 0.9445], ["O", 0.1798, 0.1439, 0.8741], ["Ta", 0.557, 0.1487, 0.7397], ["Ta", 0.0573, 0.7724, 0.4837], ["Ta", 0.1203, 0.192, 0.61], ["O", 0.9095, 0.4544, 0.4661], ["O", 0.7727, 0.2724, 0.9032], ["O", 0.0207, 0.8084, 0.6561], ["Ta", 0.6667, 0.1445, 0.5104], ["O", 0.9826, 0.6654, 0.5196], ["N", 0.749, 0.2802, 0.4846], ["O", 0.7963, 0.0361, 0.5022], ["N", 0.6073, 0.8662, 0.9256], ["O", 0.3775, 0.3716, 0.9709], ["Ta", 0.874, 0.6491, 0.882], ["Ta", 0.8402, 0.1385, 0.9154], ["O", 0.8665, 0.6673, 0.9451], ["Nb", 0.1887, 0.8771, 0.9237], ["O", 0.6311, 0.2808, 0.7578], ["O", 0.5958, 0.0072, 0.5275], ["Nb", 0.1917, 0.0139, 0.8474], ["O", 0.4518, 0.7866, 0.8681], ["Nb", 0.3252, 0.3471, 0.7294], ["O", 0.9014, 0.4927, 0.9027], ["O", 0.4907, 0.0024, 0.7472], ["O", 0.0451, 0.071, 0.471], ["N", 0.7268, 0.7076, 0.8961], ["N", 0.4047, 0.8509, 0.5262], ["N", 0.6306, 0.6736, 0.9792], ["O", 0.5128, 0.4524, 0.9162], ["O", 0.3071, 0.5788, 0.467], ["Nb", 0.5579, 0.5286, 0.526], ["O", 0.7476, 0.1925, 0.5546], ["O", 0.3341, 0.2724, 0.9053], ["N", 0.5484, 0.4077, 0.5643], ["O", 0.6274, 0.8265, 0.5711], ["O", 0.5806, 0.0428, 0.9909], ["N", 0.2029, 0.7109, 0.5238], ["O", 0.3667, 0.383, 0.6044], ["O", 0.3814, 0.5511, 0.6414], ["O", 0.6603, 0.0771, 0.7739], ["O", 0.7375, 0.2059, 0.6262], ["O", 0.821, 0.8561, 0.9768], ["O", 0.7226, 0.5028, 0.7791], ["O", 0.0453, 0.6402, 0.8887], ["Nb", 0.1794, 0.1075, 0.6983], ["O", 0.5943, 0.2763, 0.9468], ["N", 0.936, 0.8756, 0.4607], ["N", 0.0735, 0.9331, 0.8913], ["Nb", 0.1201, 0.5973, 0.546], ["Nb", 0.338, 0.9653, 0.7622], ["N", 0.8784, 0.5968, 0.6613], ["O", 0.2003, 0.5413, 0.588], ["O", 0.0004, 0.665, 0.59], ["Nb", 0.1371, 0.1589, 0.5096], ["O", 0.1768, 0.1975, 0.5629], ["Ta", 0.7624, 0.4943, 0.66], ["Ta", 0.2781, 0.4324, 0.4943], ["O", 0.2564, 0.7405, 0.9092], ["O", 0.9661, 0.2278, 0.6083], ["O", 0.7124, 0.5167, 0.5165], ["Ta", 0.3552, 0.7864, 0.8246], ["Nb", 0.4491, 0.2906, 0.5618], ["Nb", 0.367, 0.4167, 0.9165], ["N", 0.0855, 0.6688, 0.4465], ["O", 0.3431, 0.4561, 0.8637], ["O", 0.4723, 0.4209, 0.7261], ["N", 0.6689, 0.8018, 0.6419], ["O", 0.6589, 0.9046, 0.8402], ["O", 0.4202, 0.2159, 0.7439], ["Nb", 0.9858, 0.9644, 0.6519], ["O", 0.8344, 0.9813, 0.648], ["Nb", 0.961, 0.9323, 0.8577], ["Ta", 0.9405, 0.9995, 0.5065], ["O", 0.246, 0.0524, 0.5118], ["Nb", 0.9111, 0.5, 0.9534], ["N", 0.6336, 0.5616, 0.6417], ["O", 0.3428, 0.7782, 0.4619], ["Nb", 0.3747, 0.4906, 0.8133], ["O", 0.2891, 0.4188, 0.7738], ["Ta", 0.3563, 0.682, 0.5059], ["Ta", 0.2638, 0.1367, 0.9239], ["Nb", 0.6114, 0.4271, 0.7497], ["O", 0.9877, 0.8705, 0.5322], ["Nb", 0.5906, 0.1887, 0.6363], ["N", 0.1002, 0.7751, 0.9538], ["O", 0.2784, 0.4103, 0.686], ["O", 0.8409, 0.8713, 0.5833], ["N", 0.0366, 0.0466, 0.6923], ["O", 0.7796, 0.6492, 0.5785], ["Ta", 0.0096, 0.6575, 0.6426], ["O", 0.2297, 0.8524, 0.8428], ["Nb", 0.715, 0.9201, 0.6164], ["O", 0.0556, 0.5531, 0.9627], ["Ta", 0.8737, 0.7503, 0.5524], ["O", 0.859, 0.0382, 0.8746], ["Ta", 0.7186, 0.7633, 0.9484], ["O", 0.7822, 0.7704, 0.5123], ["O", 0.3416, 0.3805, 0.4458], ["O", 0.9117, 0.7879, 0.857], ["O", 0.535, 0.2142, 0.5244], ["O", 0.296, 0.8253, 0.7719], ["Nb", 0.5656, 0.8576, 0.5225], ["N", 0.4035, 0.8797, 0.9789], ["O", 0.2765, 0.0461, 0.8038], ["N", 0.5301, 0.6098, 0.5811], ["O", 0.528, 0.4722, 0.4797], ["O", 0.051, 0.9942, 0.8207], ["N", 0.1409, 0.4826, 0.5126], ["O", 0.5666, 0.3445, 0.6396], ["O", 0.475, 0.1835, 0.6001], ["O", 0.4615, 0.8913, 0.8044], ["O", 0.7371, 0.4678, 0.9533], ["O", 0.2591, 0.5236, 0.9379], ["N", 0.179, 0.2751, 0.4798], ["Nb", 0.6502, 0.6841, 0.605], ["O", 0.2006, 0.998, 0.9574], ["O", 0.6643, 0.4334, 0.8666], ["O", 0.3759, 0.535, 0.5279], ["Nb", 0.3136, 0.9239, 0.4904], ["O", 0.5843, 0.1518, 0.6893], ["O", 0.1635, 0.8805, 0.4738], ["Nb", 0.606, 0.7989, 0.8732], ["O", 0.8197, 0.5838, 0.8407], ["O", 0.2086, 0.2364, 0.7267], ["Nb", 0.6625, 0.3785, 0.9187], ["O", 0.6141, 0.8614, 0.4719], ["O", 0.0594, 0.0357, 0.6135], ["O", 0.9689, 0.1587, 0.9389], ["O", 0.1281, 0.5672, 0.6546], ["Nb", 0.6626, 0.5335, 0.8267], ["O", 0.9924, 0.1186, 0.5349], ["N", 0.3461, 0.6364, 0.8122], ["O", 0.6319, 0.1181, 0.4563], ["N", 0.5267, 0.4726, 0.8002], ["O", 0.4035, 0.9988, 0.4605], ["Nb", 0.834, 0.2765, 0.5897], ["O", 0.5235, 0.6835, 0.5109]]}, "definitions": "The barrier for holes is the channel's valence edge less the insulator's, and that for electrons is the insulator's conduction edge less the channel's. By our own rule, the glass's valence edge passes over one filled level for every 20 anions, which in oxides usually puts it 0.2 to 0.7 eV under the highest, and with nitrogen can put it further. Its conduction edge passes over up to as many empty levels that are spread over fewer than ten atoms.", "run_times": ["r²SCAN and HSE06 on the channel's crystal in our DFT code (8 atoms): 52 s on 16 vCPUs (AMD EPYC).", "melt, quench and vibrations of the glass with PET-MAD, 6 runs (98 atoms): 921 to 2,043 s each on 4 vCPUs (AMD EPYC, Intel Xeon).", "r²SCAN relaxation of the glass in our DFT code, 6 runs (98 atoms): 343 to 698 s each on 16 vCPUs (AMD EPYC, Intel Xeon).", "levels of the glass in our DFT code, once with HSE06 and twice with dielectric-dependent PBE0, 6 runs (98 atoms): 243 to 594 s each on 16 vCPUs (AMD EPYC, Intel Xeon).", "melt and quench of the insulator on the channel with PET-MAD, 10 runs (246 atoms): 672 to 1,440 s each on 16 vCPUs (AMD EPYC, Intel Xeon).", "r²SCAN relaxation of the stack in our DFT code, 10 runs (246 atoms): 361 to 1,304 s each on 16 vCPUs (AMD EPYC, Intel Xeon)."]}